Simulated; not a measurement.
{"formula": "Sc5Ga2Ge", "space_group": "I4/mcm", "property": "a calculation that gave no result", "of": {"calculation": "magnetocrystalline anisotropy", "settings": {"functional": "r2SCAN", "self-consistent": false}}, "method": {"name": "magnetocrystalline anisotropy, for the crystal as relaxed in r²SCAN", "program": "dft"}, "caution": "The crystal's structure or ground state is in some doubt; see the notes after the results.", "structure": {"cell": {"a": 7.209, "c": 12.589}, "sites": [["Sc", "4c", 0, 0, 0], ["Sc", "16l", 0.1638, 0.6638, 0.1483], ["Ga", "8h", 0.3701, 0.8701, 0], ["Ge", "4a", 0, 0, 0.25]], "relaxed_in": "r²SCAN", "starting_structure": "a calculated one from the Alexandria database"}, "ground_state": {"method": "r²SCAN", "program": "dft", "energy_above_hull_meV_per_atom": 40, "magnetic_order": "ferromagnetic", "kind_of_order_is_decided_in_this_method": false}, "notes_on_the_results": {"notes": ["The anisotropy is not settled, since the spins' response to spin–orbit coupling could not be solved.", "The remaining notes are on the crystal's structure and ground state.", "The magnetic order is undecided, since the lowest states are too close to rank with confidence. DFT often gives a metal weak moments that the real one lacks, so this one's may not be real."]}, "run_times": {"this_calculation": ["r²SCAN single point with force-theorem magnetic anisotropy, stopped by an error (16 atoms, 5×5×5 k-mesh, spin-polarised): 56 s on 16 vCPUs (Intel Xeon)."]}}